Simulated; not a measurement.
{"formula": "CoRe2O8", "space_group": "P-3m1", "property": "electronic permittivity and Born charges", "method": {"name": "HSE06 perturbation theory, with the ions held, on the structure from r²SCAN+U+rVV10 (U = 2.3 eV on Co), in its magnetic order", "program": "dft", "known_error": "In our tests of HSE06 on 15 magnetic insulators, beside four in which it gave no value or didn't finish, the electronic permittivity was typically 6% from the measured one, and no crystal's mean error was much over 10%, except in two compounds of Eu, whose values were 20 and 51% too high, but no tested crystal was made of layers or chains."}, "notes": ["The indices and the reflectance, at normal incidence, hold well below the gap and above the vibrations, and the polarisability is by Clausius and Mossotti's relation. A single permittivity is a mean over directions, and the single index and the reflectance follow from the mean electronic permittivity. The principal indices are listed lowest first, and the birefringence is their spread.", "Tensors have x along a and y in the plane of a and b, and a Born tensor is that of the atom at its site's listed position, with a row for each direction of the field. An element's sites are numbered in the structure's order.", "The values leave out spin–orbit coupling.", "The remaining notes are on the crystal's structure and ground state.", "In our tests on oxides, the gap in r²SCAN with a U missed measured ones by 0.5 eV on average, and was about as often too wide as too narrow.", "r²SCAN+U+rVV10 can choose the wrong magnetic order, or give one to a crystal that really has none."], "caution": "Some of these results are doubtful; see the notes after them.", "structure": {"cell": {"a": 5.749, "c": 5.901}, "sites": [["Co", "1a", 0, 0, 0], ["Re", "2d", "1/3", "2/3", 0.291], ["O", "2d", "1/3", "2/3", 0.581], ["O", "6i", 0.1692, 0.8308, 0.195]], "relaxed_in": "r²SCAN+U+rVV10 (U = 2.3 eV on Co)", "starting_structure": "a calculated one from the Materials Project"}, "values": {"electronic_permittivity": 3.12, "refractive_index": 1.77, "principal_refractive_indices": [1.709, 1.795, 1.795], "birefringence": 0.086, "reflectance_below_the_gap": 0.077, "electronic_polarisability_Å3_per_formula_unit": 16.7, "electronic_permittivity_tensor": [[3.22, 0, 0], [0, 3.22, 0], [0, 0, 2.92]], "born_charges_e": [{"site": "Co", "mean": 2.99, "tensor": [[3.22, 0, 0], [0, 3.22, 0], [0, 0, 2.53]]}, {"site": "Re", "mean": 3.75, "tensor": [[3.89, 0, 0], [0, 3.89, 0], [0, 0, 3.49]]}, {"site": "O1", "mean": -1.06, "tensor": [[-0.53, 0, 0], [0, -0.53, 0], [0, 0, -2.13]]}, {"site": "O2", "mean": -1.4, "tensor": [[-2.17, 0.9, -0.76], [0.9, -1.14, 0.44], [-0.63, 0.36, -0.87]]}]}, "ground_state": {"method": "r²SCAN+U+rVV10", "program": "dft", "energy_above_hull_meV_per_atom": 0, "magnetic_order": "ferromagnetic", "kind_of_order_is_decided_in_this_method": false}, "notes_on_the_results": {"notes": ["The structure's stability wasn't tested in HSE06. In r²SCAN+U+rVV10 a vibration at Γ is imaginary, at 35i cm⁻¹.", "The remaining notes are on the crystal's structure and ground state.", "The magnetic order is undecided, since the lowest states are too close to rank with confidence.", "The gap depends on the order: in r²SCAN+U+rVV10 and on the same k-points, another state, with opposed spins and no net moment, has a gap that is 0.07 eV wider."]}, "run_times": {"this_property": ["HSE06 single point (11 atoms, 18 k-points, spin-polarised): 31 s on 16 vCPUs (AMD EPYC).", "HSE06 DFPT permittivity and Born charges with their ground state (11 atoms, 18 k-points, further k-points of its own for the field's response, spin-polarised): 1.8 min on 16 vCPUs (AMD EPYC).", "Together these used 37 vCPU-minutes."]}}